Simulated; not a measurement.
{"formula": "Na3Ca2SbO6", "space_group": "Fddd", "property": "Mössbauer parameters", "of": {"nucleus": "121Sb"}, "method": {"name": "r²SCAN", "program": "dft", "known_error": "In our tests its isomer shifts missed 16 measured ones by 0.5 mm/s on average, and its quadrupole couplings missed 83 measured ones of various elements, three of them Sb's, by 10% in the median."}, "notes": ["The parameters are for atoms at rest. Velocities are for the γ ray of 37.13 keV. The coupling is eQVzz, for the ground level's tabulated quadrupole moment Q of −543 mb (Stone, IAEA, INDC(NDS)-0833, 2021).", "The isomer shift is against InSb, from the density at the nucleus by a straight line that is fitted to the measured shifts of 16 sites. In our tests that line put InSb itself at +0.47 mm/s, and not at zero. How well it ranks similar crystals hasn't been tested.", "Spin–orbit coupling is left out, which can move the gradients at and beside Sb. In our tests it moved some heavy elements' by next to nothing, and Bi's in Bi₂Se₃ by over half.", "The remaining notes are on the crystal's structure and ground state.", "The gap in r²SCAN is typically 20 to 30% too narrow, by our tests."], "caution": "The crystal's structure or ground state is in some doubt; see the notes after the results.", "structure": {"origin_choice": 2, "cell": {"a": 6.603, "b": 9.487, "c": 19.638}, "sites": [["Na", "8a", 0.125, 0.125, 0.125], ["Na", "16g", 0.125, 0.125, 0.2886], ["Ca", "16g", 0.125, 0.125, 0.4555], ["Sb", "8b", 0.125, 0.125, 0.625], ["O", "16f", 0.125, 0.4124, 0.125], ["O", "32h", 0.0916, 0.3726, 0.8013]], "relaxed_in": "r²SCAN", "starting_structure": "a guess, made by putting other elements into another crystal's structure, and relaxing or resizing it with learned potentials"}, "values": {"sites": {"Sb": {"isomer_shift_mm_per_s": 7.58, "quadrupole_coupling_mm_per_s": 0.83, "Vzz_1e21_V_per_m2": -1.89, "asymmetry": 0.29, "Vzz_axis": "along b (towards a neighbouring O)"}}}, "ground_state": {"method": "r²SCAN", "program": "dft", "energy_above_hull_meV_per_atom": 0, "magnetic_order": "none"}, "notes_on_the_results": {"notes": ["By Löwdin's projections, Sb's valence shell holds 1.00 s and 1.84 p electrons, of which the p orbital along the axis of Vzz holds 0.61 electrons, and the two across it 0.61 each on average. These counts move charge from anions to cations, so they compare only between sites with like neighbours, and to about 0.03 electron. In our tests an imbalance of under 0.2 electron followed the gradient poorly. In a few test crystals an s electron was worth about −19 mm/s of shift, and a p electron +1.", "The remaining notes are on the crystal's structure and ground state.", "Learned potentials relaxed some other structures of this formula and put them higher, and DFT didn't calculate them, so one may still be lower."]}, "run_times": {"this_property": ["r²SCAN single point with electric field gradients (24 atoms, 135 k-points): 12 s on 16 vCPUs (Intel Xeon).", "r²SCAN single point (24 atoms, 135 k-points): 14 s on 16 vCPUs (Intel Xeon).", "Together these used 6.9 vCPU-minutes."]}}